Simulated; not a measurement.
{"formula": "PbBiO2Cl", "space_group": "Cmcm", "property": "relaxed structure and ground state", "method": {"name": "optB86b-vdW", "program": "VASP 6.6.1", "in_general": "The crystal is relaxed with density functional theory in VASP, a plane-wave PAW code, using optB86b-vdW, a nonlocal van der Waals functional, with spin. DFT starts from a learned potential's guess (PET-MAD or PET-OMat) where that lies near the starting structure, and from the starting structure too where the guess goes far. A few collinear magnetic orders are tried wherever a moment survives, and the relaxation keeps the starting symmetry unless such an order lowers it. All this is at 0 K, for perfectly ordered crystals, without zero-point energy, spin–orbit coupling or a Hubbard U. VASP gives the energies, forces and stresses, and our own optimiser moves the atoms and the cell, with the stress corrected for the finite cutoff.", "caveats": ["Spin–orbit coupling, which is left out, may narrow this gap. In our tests on 266 insulators with bismuth, pooled over methods from PBE and r²SCAN to hybrids and G₀W₀, it took 0.45 eV off the gap in the median, and up to 1.7."]}, "structure": {"cell": {"a": 5.655, "b": 12.361, "c": 5.608}, "sites": [["Pb", "4c", 0, 0.1083, 0.25], ["Bi", "4c", 0, 0.4096, 0.25], ["O", "8e", 0.2618, 0, 0], ["Cl", "4c", 0, 0.7544, 0.25]], "relaxed_in": "optB86b-vdW", "starting_structure": "a measured one from the Crystallography Open Database", "before_relaxation": {"space_group": "Cmcm", "cell": {"a": 5.627, "b": 12.425, "c": 5.575}, "sites": [["Pb", "4c", 0, 0.115, 0.25], ["Bi", "4c", 0, 0.41, 0.25], ["O", "8e", 0.25, 0, 0], ["Cl", "4c", 0, 0.75, 0.25]]}}, "values": {"volume_Å3_per_atom": 19.6, "density_g_per_cm3": 8.19, "formation_energy_eV_per_atom": -1.43, "band_gap_eV": 2.05, "least_direct_gap_eV": 2.08, "magnetic_order": "none"}, "measured": ["Measured at an unlisted temperature: a = 5.627 Å, b = 12.425 Å and c = 5.575 Å (Arkiv for Mineralogi och Geologi 2, 565, 1960; COD 9012425). The relaxed volume is 0.6% larger. In the measured cell, the relaxed fractional coordinates put every atom within 0.09 Å of its measured place."], "notes_on_the_results": {"notes": ["Relaxed PbBiO₂Cl: space group Cmcm, 10 atoms in the primitive cell, 19.60 Å³ per atom, 8.19 g/cm³", "Neighbours: Pb has 4 O at 2.44 Å and 4 Cl (2 at 3.28 and 2 at 3.35 Å). Bi has 4 O at 2.24 Å [BiO₄, all to one side, with angles of 74, 77 and 120°]. O has 2 Bi at 2.24 Å and 2 Pb at 2.44 Å. Cl has 4 Pb (2 at 3.28 and 2 at 3.35 Å). The shortest Bi–Bi distance is 3.59 Å, Pb–Bi 3.72 Å and Pb–Pb 3.88 Å.", "Formation energy: −1.430 eV per atom, from fcc Pb (space group Fm-3m), rhombohedral Bi (space group R-3m), O₂ molecules and Cl₂ molecules.", "Magnetism: no moments survive from a start with parallel spins.", "Band gap (optB86b-vdW): 2.05 eV, indirect, from a point near k = (0.57, 0, 0.43) to Γ. The least direct gap is 2.08 eV, at Γ. Spin–orbit coupling, which is left out, may narrow this gap. In our tests on 266 insulators with bismuth, pooled over methods from PBE and r²SCAN to hybrids and G₀W₀, it took 0.45 eV off the gap in the median, and up to 1.7. Here k is in the reciprocal axes of the conventional cell."]}, "run_times": {"this_calculation": ["VASP, optB86b-vdW single point (10 atoms, 36 k-points, spin-polarised, light settings): 72 s on 16 vCPUs (AMD EPYC).", "The learned potential PET-OMat, finite-difference Hessian to precondition DFT's relaxation, 2 runs (10 atoms): 9 to 10 s each on 4 vCPUs (AMD EPYC).", "VASP, optB86b-vdW relaxation, 2 runs (10 atoms): 2.4 min (36 k-points, 4 steps) and 4.9 min (120 k-points, 5 steps) on 16 vCPUs.", "VASP, optB86b-vdW single point with band energies (10 atoms, 48 k-points, bands at 117 k-points): 3.2 min on 16 vCPUs (AMD EPYC).", "Together these used 3.2 vCPU-hours."]}}